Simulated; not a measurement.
{"formula": "Ba2BiFeSe5", "space_group": "Pnma", "property": "pair of antisites", "of": {"defect": "Ba and Bi on each other's sites", "charge": 0}, "method": {"name": "r²SCAN+rVV10 supercell, relaxed in a fixed cell", "program": "dft", "known_error": "It wasn't checked against measurement; in our tests larger cells changed it by up to 0.52 eV, and may change it by more where the two atoms aren't neighbours or leave their sites."}, "notes": ["Two nearby atoms of unlike elements, from among Ba, Bi and Fe, were exchanged in an antiferromagnetic supercell of 72 atoms that repeats every 9.2 Å, and all atoms were relaxed in the fixed cell.", "Only the neutral defect was calculated, though in a crystal with a gap a charged one may cost less.", "The values leave out spin–orbit coupling.", "The remaining notes are on the crystal's structure and ground state.", "Without a U, the gap in r²SCAN+rVV10 of a compound with moments on an open d shell can be several times too narrow.", "r²SCAN+rVV10 can choose the wrong magnetic order, or give one to a crystal that really has none."], "values": {"energy_to_exchange_two_nearby_atoms_eV": 1.37}, "structure": {"cell": {"a": 12.631, "b": 9.175, "c": 9.185}, "sites": [["Ba", "8d", 0.1761, 0.0089, 0.1157], ["Bi", "4c", 0.4793, 0.25, 0.9724], ["Fe", "4c", 0.4022, 0.25, 0.3293], ["Se", "4c", 0.0052, 0.25, 0.961], ["Se", "4c", 0.2199, 0.25, 0.3857], ["Se", "4c", 0.2802, 0.25, 0.8709], ["Se", "8d", 0.0585, 0.5386, 0.6851]], "relaxed_in": "r²SCAN+rVV10", "starting_structure": "a calculated one from the Materials Cloud three-dimensional crystals database, as copied in the data set Massive Atomic Diversity"}, "ground_state": {"method": "r²SCAN+rVV10", "program": "dft", "energy_above_hull_meV_per_atom": 0, "magnetic_order": "antiferromagnetic"}, "notes_on_the_results": {"notes": ["The cheapest pair that stays exchanged is Ba–Bi (4.50 Å), whose exchange takes 1.37 eV.", "The mean distance to the atoms that were nearest to each site goes from 3.44 to 3.38 Å with Bi on Ba's site (1 Fe and 8 Se, which end at 2.64 to 4.13 Å) and from 2.76 to 3.21 Å with Ba on Bi's site (3 Se). Those atoms are each site's nearest before the swap, and needn't be so afterwards. The distances that shorten by 0.4 Å or more, to under 3.6 Å, are 1 Bi–Se from 3.38 to 2.64 Å, 1 Ba–Se from 3.99 to 3.56 Å and 2 Bi–Se from 3.43 to 2.94 Å. One Bi atom moves by 0.7 Å.", "The crystal's gap in r²SCAN+rVV10 is 1.11 eV, and the swap leaves no level deep in it, and no free electrons or holes. Its filled levels lie up to about 0.1 eV above the valence band.", "A learned potential (PET-OMat) gave DFT its first guesses, and found no other low minimum by pushing the atoms around this pair, leaving aside any in which it goes back. Also relaxed: another Ba–Bi (4.50 Å), at the same energy; Ba–Bi (4.62 Å), 0.08 eV higher; another Ba–Bi (4.62 Å), 0.08 eV higher; Ba–Bi (5.04 Å), 0.26 eV higher; another Ba–Bi (5.04 Å), 0.27 eV higher; Ba–Bi (5.02 Å), 0.44 eV higher; another Ba–Bi (5.02 Å), 0.45 eV higher; Bi–Fe (5.64 Å), 0.72 eV higher; another Bi–Fe (5.64 Å), 0.72 eV higher; Ba–Fe (7.04 Å) from a pushed guess, 3.61 eV higher; Ba–Fe (4.14 Å), 3.72 eV higher; another Ba–Fe (4.14 Å), 3.72 eV higher; and 2 more. Ba–Fe (3.68 Å), another Ba–Fe (3.68 Å), a third Ba–Fe (3.68 Å) and a fourth Ba–Fe (3.68 Å) don't count, since on relaxing one of the two atoms goes back to its own site. Further pairs were relaxed only with that potential, which puts Bi–Fe (3.42 Å), another Bi–Fe (3.42 Å) and another Ba–Fe (7.04 Å) higher, though it can misrank them, but can't rule out Ba–Fe (4.11 Å) and another Ba–Fe (4.11 Å)."]}, "run_times": {"this_property": ["The learned potential PET-OMat, relaxations of a supercell with an antisite pair, 2 runs (72 atoms): 1.8 min (18 defect positions) and 2.2 min (6 defect positions) on 16 vCPUs (AMD EPYC).", "r²SCAN+rVV10 relaxation in a fixed cell, 20 runs (72 atoms, 2 k-points, spin-polarised): from 51 s (5 steps) to 8.0 min (37 steps) on 16 vCPUs (AMD EPYC), summing to 43 min.", "r²SCAN+rVV10 single point, 17 runs (72 atoms, spin-polarised): from 25 s (2 k-points) to 2.5 min (12 k-points) on 16 vCPUs (AMD EPYC), summing to 25 min.", "Together these used 19 vCPU-hours.", "Its runs, timed or not, include those on the perfect crystal."]}}